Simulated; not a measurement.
{"material": "monolayer SnSe on Ti(10-11)", "family": "contacts to monolayer semiconductors", "design": {"channel": "SnSe", "contact": "Ti", "face": "(10-11)"}, "system": "monolayer SnSe on Ti(10-11)", "channel": "SnSe", "contact": "Ti", "contact_structure": "hcp", "contact_face": "(10-11)", "method": "One unstrained sheet on a slab of the contact, relaxed in r²SCAN+rVV10 by our DFT code, with 0.1 eV of Gaussian smearing, from a structure that the learned potential PET-MAD had chosen and relaxed. The Fermi level and the electrostatic potential are from r²SCAN+rVV10 single points in our DFT code. The work of separation is from r²SCAN+rVV10 single points on the whole and its two parts, in our DFT code. The free sheet's HSE06 band edges, from our DFT code, with corrections for spin–orbit coupling and the k-mesh from r²SCAN+rVV10 in VASP 6.6.1 (our patched build), are placed by the electrostatic potential at the sheet's innermost atoms. The values are the cells' weighted mean.", "check_against_measurements": {"summary": "Against published spectra of 18 monolayers on clean conductors (such as those of Bruix et al.), hole barriers were 0.20 eV off (root mean square, and 0.64 at worst), and the change from one channel to another 0.13 eV off, while three monolayer transistors' electron barriers (Xing et al. and Liu et al.) were 0.16 to 0.63 eV under the calculated ones. The change from one contact to another is much less sure: in those spectra it was 0.23 eV off, no better than predicting no change (0.20), and in devices, mostly of thicker flakes that were calculated as one sheet, it was 0.34 eV off against 0.42, a gain that rests on one laboratory's series, with only 5 of 14 large calculated changes measured at half their size or more. One more measured contact gave no result, as its relaxation didn't settle. A later comparison, with one spectrum each of MoSSe, WSSe, PtTe₂, phosphorene, arsenene and PbI₂ (such as that of Sakano et al.), was worse: their hole barriers were 0.38 eV off (0.73 for phosphorene), and a change of channel 0.41 eV, against 0.73 for predicting none. Beyond those, only the dichalcogenides of Mo and W, PtSe₂, InSe and GaSe were compared. The other properties, the metallic compounds and most of the other contacts weren't.", "properties": {"electron barrier": {"bar": "missed, with an error of 0.23 eV in a change of contact in spectra, against 0.20 for predicting no change, though it met the bar in devices and, over all the spectra, for a change of channel", "least_change_taken_as_resolved": "0.45 eV"}, "hole barrier": {"bar": "missed, with an error of 0.23 eV in a change of contact in spectra, against 0.20 for predicting no change, though it met the bar in devices and, over all the spectra, for a change of channel", "least_change_taken_as_resolved": "0.45 eV"}}, "failed": {"a barrier's change between two contacts, against spectra": "an error in a change of 0.23 eV, against a bar of 0.40 and 0.20 for predicting no change, though it beat that against devices"}}, "limits": "This is an ideal, clean and static contact to an undoped sheet, unlike a metal that is evaporated straight onto one. The free sheet's edges are moved rigidly, which leaves out the contact's screening of the gap and the mixing of their states. Barriers read from transistors can be far lower. Only pure Fe, Co and Ni have spin, and no charge density wave is looked for, though a contact's free top layer can relax into one. The sheet can shift one thin slab's work function by up to about 0.3 eV.", "caution": "Some of these results are doubtful; see the notes after them.", "definitions": "The electron barrier is the sheet's conduction edge less the Fermi level, and the hole barrier the Fermi level less its valence edge. The spacing is between the two facing planes of atoms. Each element of the sheet's lower face counts as a plane of its own, and the spacing is to the mean height of whichever lies lower. The work of separation parts the two without letting either relax.", "free_sheet": {"structure": "puckered", "lattice_A": [4.163, 4.5], "ionisation_energy_eV": 4.752, "electron_affinity_eV": 3.206}, "values": {"electron_barrier_eV": 0.561, "hole_barrier_eV": 0.984, "work_function_of_slab_underside_eV": 4.058, "vacuum_level_change_on_adding_sheet_eV": 0.159, "rigid_work_of_separation_J_per_m2": 4.265, "spacing_between_outer_planes_A": 1.567}, "cells": [{"contact_thickness": "8 planes", "contact_strains": [0.0247, -0.0134], "area_A2": 187.35, "weight": 0.5, "values": {"electron_barrier_eV": 0.584, "hole_barrier_eV": 0.961, "work_function_of_slab_underside_eV": 4.054, "vacuum_level_change_on_adding_sheet_eV": 0.217, "rigid_work_of_separation_J_per_m2": 4.394, "spacing_between_outer_planes_A": 1.483}, "largest_force_eV_per_A": 0.015, "structure_from_learned_potential": {"cell_A": [[0.0, 9.0, 0.0], [-20.816, 0.0, 0.0], [0.0, 0.0, 27.42]], "symbols": ["Sn", "Sn", "Se", "Se", "Sn", "Sn", "Se", "Se", "Sn", "Sn", "Se", "Se", "Sn", "Sn", "Se", "Se", "Sn", "Sn", "Se", "Se", "Sn", "Sn", "Se", "Se", "Sn", "Sn", "Se", "Se", "Sn", "Sn", "Se", "Se", "Sn", "Sn", "Se", "Se", "Sn", "Sn", "Se", "Se", "Ti", "Ti", "Ti", "Ti", "Ti", "Ti", "Ti", "Ti", "Ti", "Ti", "Ti", "Ti", "Ti", "Ti", "Ti", "Ti", "Ti", "Ti", "Ti", "Ti", "Ti", "Ti", "Ti", "Ti", "Ti", "Ti", "Ti", "Ti", "Ti", "Ti", "Ti", "Ti", "Ti", "Ti", "Ti", "Ti", "Ti", "Ti", "Ti", "Ti", "Ti", "Ti", "Ti", "Ti", "Ti", "Ti", "Ti", "Ti", "Ti", "Ti", "Ti", "Ti", "Ti", "Ti", "Ti", "Ti", "Ti", "Ti", "Ti", "Ti", "Ti", "Ti", "Ti", "Ti", "Ti", "Ti", "Ti", "Ti", "Ti", "Ti", "Ti", "Ti", "Ti", "Ti", "Ti", "Ti", "Ti", "Ti", "Ti", "Ti", "Ti", "Ti", "Ti", "Ti", "Ti", "Ti", "Ti", "Ti", "Ti", "Ti", "Ti", "Ti", "Ti", "Ti", "Ti", "Ti"], "positions_A": [[-19.401, 7.523, 16.101], [-17.896, 10.683, 20.42], [-20.612, 7.304, 18.597], [-17.045, 9.924, 15.475], [-19.596, 10.586, 16.133], [-18.004, 14.175, 19.31], [-19.378, 11.949, 18.574], [-17.586, 13.447, 15.573], [-16.766, 6.832, 17.044], [-14.479, 10.388, 18.821], [-16.597, 8.762, 19.131], [-14.03, 9.089, 14.621], [-14.288, 11.921, 16.138], [-14.135, 13.954, 18.334], [-15.815, 12.536, 20.093], [-14.078, 15.02, 14.717], [-11.361, 7.765, 16.005], [-10.471, 9.835, 18.858], [-12.184, 7.569, 18.415], [-8.597, 10.648, 15.194], [-11.539, 10.756, 16.204], [-10.309, 14.355, 18.531], [-12.094, 12.785, 19.624], [-11.072, 13.59, 15.82], [-8.427, 7.418, 15.821], [-5.796, 9.848, 18.496], [-8.236, 8.205, 18.27], [-5.648, 9.427, 15.759], [-7.178, 13.086, 15.782], [-5.395, 13.98, 18.898], [-7.533, 12.416, 18.249], [-5.509, 15.172, 16.263], [-2.682, 6.027, 15.965], [-1.416, 9.519, 18.325], [-3.507, 8.274, 19.394], [-2.024, 9.0, 15.508], [-3.488, 12.049, 15.689], [-2.117, 14.992, 18.904], [-3.691, 11.939, 18.277], [-0.391, 13.413, 15.718], [0.034, -0.062, 14.06], [0.078, 2.873, 13.838], [-5.111, 1.84, 13.834], [-10.232, 0.109, 13.917], [0.082, 6.044, 13.906], [-4.974, 4.737, 14.018], [-10.238, 3.117, 13.925], [-15.539, 1.845, 13.758], [-4.96, 7.687, 14.105], [-10.177, 6.086, 13.978], [-15.75, 4.435, 13.922], [-15.907, 7.626, 14.183], [-18.101, -0.036, 13.387], [-18.11, 2.862, 13.724], [-2.358, 1.47, 13.495], [-7.382, -0.0, 13.584], [-18.069, 6.037, 13.618], [-2.268, 4.504, 13.529], [-7.461, 3.057, 13.318], [-12.514, 1.597, 13.431], [-2.32, 7.428, 13.463], [-7.405, 6.036, 13.519], [-12.63, 4.384, 13.53], [-12.533, 7.505, 13.385], [-19.613, 7.5, 11.721], [-19.613, 1.5, 11.721], [-4.001, 0.0, 11.721], [-9.205, 7.5, 11.721], [-19.613, 4.5, 11.721], [-4.001, 3.0, 11.721], [-9.205, 1.5, 11.721], [-14.409, 0.0, 11.721], [-4.001, 6.0, 11.721], [-9.205, 4.5, 11.721], [-14.409, 3.0, 11.721], [-14.409, 6.0, 11.721], [-16.811, 7.5, 11.308], [-16.811, 1.5, 11.308], [-1.199, 0.0, 11.308], [-6.403, 7.5, 11.308], [-16.811, 4.5, 11.308], [-1.199, 3.0, 11.308], [-6.403, 1.5, 11.308], [-11.607, 0.0, 11.308], [-1.199, 6.0, 11.308], [-6.403, 4.5, 11.308], [-11.607, 3.0, 11.308], [-11.607, 6.0, 11.308], [-18.411, 6.0, 9.482], [-18.411, 0.0, 9.482], [-2.799, 7.5, 9.482], [-8.003, 6.0, 9.482], [-18.411, 3.0, 9.482], [-2.799, 1.5, 9.482], [-8.003, 0.0, 9.482], [-13.207, 7.5, 9.482], [-2.799, 4.5, 9.482], [-8.003, 3.0, 9.482], [-13.207, 1.5, 9.482], [-13.207, 4.5, 9.482], [-15.608, 6.0, 9.036], [-15.608, 0.0, 9.036], [-20.812, 7.5, 9.036], [-5.2, 6.0, 9.036], [-15.608, 3.0, 9.036], [-20.812, 1.5, 9.036], [-5.2, 0.0, 9.036], [-10.404, 7.5, 9.036], [-20.812, 4.5, 9.036], [-5.2, 3.0, 9.036], [-10.404, 1.5, 9.036], [-10.404, 4.5, 9.036], [-17.208, 4.5, 7.38], [-17.208, 7.5, 7.38], [-1.596, 6.0, 7.38], [-6.8, 4.5, 7.38], [-17.208, 1.5, 7.38], [-1.596, 0.0, 7.38], [-6.8, 7.5, 7.38], [-12.004, 6.0, 7.38], [-1.596, 3.0, 7.38], [-6.8, 1.5, 7.38], [-12.004, 0.0, 7.38], [-12.004, 3.0, 7.38], [-14.406, 4.5, 7.0], [-14.406, 7.5, 7.0], [-19.61, 6.0, 7.0], [-3.998, 4.5, 7.0], [-14.406, 1.5, 7.0], [-19.61, 0.0, 7.0], [-3.998, 7.5, 7.0], [-9.202, 6.0, 7.0], [-19.61, 3.0, 7.0], [-3.998, 1.5, 7.0], [-9.202, 0.0, 7.0], [-9.202, 3.0, 7.0]]}, "structure_after_dft": {"cell_A": [[0.0, 9.0, 0.0], [-20.816, 0.0, 0.0], [0.0, 0.0, 27.42]], "symbols": ["Sn", "Sn", "Se", "Se", "Sn", "Sn", "Se", "Se", "Sn", "Sn", "Se", "Se", "Sn", "Sn", "Se", "Se", "Sn", "Sn", "Se", "Se", "Sn", "Sn", "Se", "Se", "Sn", "Sn", "Se", "Se", "Sn", "Sn", "Se", "Se", "Sn", "Sn", "Se", "Se", "Sn", "Sn", "Se", "Se", "Ti", "Ti", "Ti", "Ti", "Ti", "Ti", "Ti", "Ti", "Ti", "Ti", "Ti", "Ti", "Ti", "Ti", "Ti", "Ti", "Ti", "Ti", "Ti", "Ti", "Ti", "Ti", "Ti", "Ti", "Ti", "Ti", "Ti", "Ti", "Ti", "Ti", "Ti", "Ti", "Ti", "Ti", "Ti", "Ti", "Ti", "Ti", "Ti", "Ti", "Ti", "Ti", "Ti", "Ti", "Ti", "Ti", "Ti", "Ti", "Ti", "Ti", "Ti", "Ti", "Ti", "Ti", "Ti", "Ti", "Ti", "Ti", "Ti", "Ti", "Ti", "Ti", "Ti", "Ti", "Ti", "Ti", "Ti", "Ti", "Ti", "Ti", "Ti", "Ti", "Ti", "Ti", "Ti", "Ti", "Ti", "Ti", "Ti", "Ti", "Ti", "Ti", "Ti", "Ti", "Ti", "Ti", "Ti", "Ti", "Ti", "Ti", "Ti", "Ti", "Ti", "Ti", "Ti", "Ti"], "positions_A": [[-19.653, 7.328, 16.344], [-17.819, 10.465, 20.236], [-20.96, 7.34, 18.775], [-17.051, 9.922, 15.502], [-19.636, 10.265, 16.007], [-18.121, 13.949, 18.985], [-19.434, 11.522, 18.349], [-18.322, 13.569, 15.474], [-16.868, 6.846, 16.912], [-14.366, 10.302, 18.614], [-16.38, 8.54, 19.104], [-14.11, 9.189, 14.615], [-14.389, 12.044, 16.101], [-14.479, 14.098, 18.204], [-15.964, 12.592, 19.948], [-14.157, 15.076, 14.693], [-11.467, 8.006, 15.933], [-10.556, 10.609, 18.808], [-12.355, 8.193, 18.357], [-8.57, 10.685, 15.434], [-11.609, 11.004, 16.139], [-10.584, 14.505, 18.66], [-12.143, 12.622, 19.698], [-11.228, 13.8, 15.803], [-8.555, 7.634, 15.803], [-5.878, 10.013, 18.435], [-8.042, 7.842, 18.33], [-5.639, 9.41, 15.708], [-8.29, 13.58, 15.701], [-6.193, 14.912, 18.66], [-8.21, 12.92, 18.198], [-5.652, 15.091, 15.904], [-2.744, 5.985, 15.866], [-1.764, 9.577, 18.311], [-3.937, 8.204, 19.24], [-2.054, 8.938, 15.513], [-3.766, 12.049, 15.753], [-2.406, 14.899, 18.8], [-3.833, 11.908, 18.269], [-0.838, 12.756, 15.747], [-0.012, -0.565, 14.026], [0.02, 2.486, 13.777], [-5.053, 1.779, 13.762], [-10.237, 0.512, 13.923], [0.159, 5.531, 14.157], [-5.053, 4.647, 13.903], [-10.247, 3.296, 13.861], [-15.633, 2.019, 13.754], [-4.951, 7.682, 14.02], [-10.295, 6.327, 13.939], [-16.077, 4.644, 14.155], [-15.969, 7.713, 14.201], [-18.22, -0.017, 13.402], [-18.211, 2.894, 13.657], [-2.411, 1.408, 13.514], [-7.42, 0.023, 13.638], [-18.085, 6.225, 13.49], [-2.334, 4.426, 13.518], [-7.53, 3.003, 13.49], [-12.609, 1.686, 13.431], [-2.273, 7.35, 13.443], [-7.408, 6.096, 13.625], [-12.781, 4.381, 13.528], [-12.682, 7.558, 13.331], [-19.613, 7.5, 11.682], [-19.613, 1.5, 11.682], [-4.001, 0.0, 11.682], [-9.205, 7.5, 11.682], [-19.613, 4.5, 11.682], [-4.001, 3.0, 11.682], [-9.205, 1.5, 11.682], [-14.409, 0.0, 11.682], [-4.001, 6.0, 11.682], [-9.205, 4.5, 11.682], [-14.409, 3.0, 11.682], [-14.409, 6.0, 11.682], [-16.811, 7.5, 11.353], [-16.811, 1.5, 11.353], [-1.199, 0.0, 11.353], [-6.403, 7.5, 11.353], [-16.811, 4.5, 11.353], [-1.199, 3.0, 11.353], [-6.403, 1.5, 11.353], [-11.607, 0.0, 11.353], [-1.199, 6.0, 11.353], [-6.403, 4.5, 11.353], [-11.607, 3.0, 11.353], [-11.607, 6.0, 11.353], [-18.411, 6.0, 9.49], [-18.411, 0.0, 9.49], [-2.799, 7.5, 9.49], [-8.003, 6.0, 9.49], [-18.411, 3.0, 9.49], [-2.799, 1.5, 9.49], [-8.003, 0.0, 9.49], [-13.207, 7.5, 9.49], [-2.799, 4.5, 9.49], [-8.003, 3.0, 9.49], [-13.207, 1.5, 9.49], [-13.207, 4.5, 9.49], [-15.608, 6.0, 9.105], [-15.608, 0.0, 9.105], [-20.812, 7.5, 9.105], [-5.2, 6.0, 9.105], [-15.608, 3.0, 9.105], [-20.812, 1.5, 9.105], [-5.2, 0.0, 9.105], [-10.404, 7.5, 9.105], [-20.812, 4.5, 9.105], [-5.2, 3.0, 9.105], [-10.404, 1.5, 9.105], [-10.404, 4.5, 9.105], [-17.208, 4.5, 7.368], [-17.208, 7.5, 7.368], [-1.596, 6.0, 7.368], [-6.8, 4.5, 7.368], [-17.208, 1.5, 7.368], [-1.596, 0.0, 7.368], [-6.8, 7.5, 7.368], [-12.004, 6.0, 7.368], [-1.596, 3.0, 7.368], [-6.8, 1.5, 7.368], [-12.004, 0.0, 7.368], [-12.004, 3.0, 7.368], [-14.406, 4.5, 6.988], [-14.406, 7.5, 6.988], [-19.61, 6.0, 6.988], [-3.998, 4.5, 6.988], [-14.406, 1.5, 6.988], [-19.61, 0.0, 6.988], [-3.998, 7.5, 6.988], [-9.202, 6.0, 6.988], [-19.61, 3.0, 6.988], [-3.998, 1.5, 6.988], [-9.202, 0.0, 6.988], [-9.202, 3.0, 6.988]]}}, {"contact_thickness": "10 planes", "contact_strains": [0.0247, -0.0134], "area_A2": 187.35, "weight": 0.5, "values": {"electron_barrier_eV": 0.538, "hole_barrier_eV": 1.008, "work_function_of_slab_underside_eV": 4.061, "vacuum_level_change_on_adding_sheet_eV": 0.101, "rigid_work_of_separation_J_per_m2": 4.136, "spacing_between_outer_planes_A": 1.652}, "largest_force_eV_per_A": 0.034, "structure_from_learned_potential": {"cell_A": [[0.0, 9.0, 0.0], [-20.816, 0.0, 0.0], [0.0, 0.0, 29.711]], "symbols": ["Sn", "Sn", "Se", "Se", "Sn", "Sn", "Se", "Se", "Sn", "Sn", "Se", "Se", "Sn", "Sn", "Se", "Se", "Sn", "Sn", "Se", "Se", "Sn", "Sn", "Se", "Se", "Sn", "Sn", "Se", "Se", "Sn", "Sn", "Se", "Se", "Sn", "Sn", "Se", "Se", "Sn", "Sn", "Se", "Se", "Ti", "Ti", "Ti", "Ti", "Ti", "Ti", "Ti", "Ti", "Ti", "Ti", "Ti", "Ti", "Ti", "Ti", "Ti", "Ti", "Ti", "Ti", "Ti", "Ti", "Ti", "Ti", "Ti", "Ti", "Ti", "Ti", "Ti", "Ti", "Ti", "Ti", "Ti", "Ti", "Ti", "Ti", "Ti", "Ti", "Ti", "Ti", "Ti", "Ti", "Ti", "Ti", "Ti", "Ti", "Ti", "Ti", "Ti", "Ti", "Ti", "Ti", "Ti", "Ti", "Ti", "Ti", "Ti", "Ti", "Ti", "Ti", "Ti", "Ti", "Ti", "Ti", "Ti", "Ti", "Ti", "Ti", "Ti", "Ti", "Ti", "Ti", "Ti", "Ti", "Ti", "Ti", "Ti", "Ti", "Ti", "Ti", "Ti", "Ti", "Ti", "Ti", "Ti", "Ti", "Ti", "Ti", "Ti", "Ti", "Ti", "Ti", "Ti", "Ti", "Ti", "Ti", "Ti", "Ti", "Ti", "Ti", "Ti", "Ti", "Ti", "Ti", "Ti", "Ti", "Ti", "Ti", "Ti", "Ti", "Ti", "Ti", "Ti", "Ti", "Ti", "Ti", "Ti", "Ti", "Ti", "Ti", "Ti", "Ti"], "positions_A": [[-19.723, 7.534, 18.358], [-17.9, 10.552, 22.711], [-20.694, 7.399, 20.832], [-17.206, 10.149, 17.888], [-19.85, 10.575, 18.363], [-18.111, 13.837, 20.822], [-19.646, 11.59, 20.897], [-17.528, 13.479, 18.052], [-16.898, 7.29, 18.681], [-14.57, 10.373, 21.028], [-16.629, 8.707, 21.408], [-14.161, 9.05, 16.795], [-14.232, 11.869, 18.297], [-14.163, 13.968, 20.457], [-16.015, 12.561, 22.08], [-14.107, 14.958, 16.944], [-11.437, 7.731, 18.222], [-10.48, 9.853, 21.119], [-12.229, 7.64, 20.654], [-8.623, 10.654, 17.357], [-11.518, 10.707, 18.443], [-10.393, 14.354, 20.761], [-12.214, 12.788, 21.825], [-11.097, 13.574, 18.038], [-8.486, 7.43, 18.051], [-5.893, 9.87, 20.722], [-8.285, 8.203, 20.509], [-5.709, 9.468, 17.989], [-7.212, 13.094, 18.004], [-5.487, 14.022, 21.129], [-7.624, 12.453, 20.469], [-5.552, 15.207, 18.484], [-2.718, 6.016, 18.195], [-1.64, 9.545, 20.512], [-3.65, 8.217, 21.624], [-2.2, 8.959, 17.704], [-3.521, 12.061, 17.932], [-2.174, 14.98, 21.115], [-3.764, 11.988, 20.525], [-0.412, 13.426, 17.958], [-0.054, -0.032, 16.238], [0.026, 2.903, 16.051], [-5.138, 1.881, 16.068], [-10.276, 0.062, 16.144], [0.03, 6.058, 16.121], [-4.99, 4.769, 16.258], [-10.266, 3.101, 16.146], [-15.673, 1.821, 16.005], [-4.946, 7.735, 16.358], [-10.203, 6.067, 16.194], [-15.85, 4.427, 16.158], [-15.866, 7.469, 16.022], [-18.125, -0.061, 15.84], [-18.213, 2.92, 16.125], [-2.404, 1.469, 15.734], [-7.391, -0.001, 15.812], [-18.195, 6.042, 16.091], [-2.3, 4.508, 15.773], [-7.46, 3.089, 15.529], [-12.568, 1.59, 15.71], [-2.348, 7.406, 15.673], [-7.411, 6.061, 15.772], [-12.63, 4.382, 15.743], [-12.586, 7.495, 15.625], [-19.613, 7.5, 13.95], [-19.613, 1.5, 13.95], [-4.001, 0.0, 13.95], [-9.205, 7.5, 13.95], [-19.613, 4.5, 13.95], [-4.001, 3.0, 13.95], [-9.205, 1.5, 13.95], [-14.409, 0.0, 13.95], [-4.001, 6.0, 13.95], [-9.205, 4.5, 13.95], [-14.409, 3.0, 13.95], [-14.409, 6.0, 13.95], [-16.811, 7.5, 13.531], [-16.811, 1.5, 13.531], [-1.199, 0.0, 13.531], [-6.403, 7.5, 13.531], [-16.811, 4.5, 13.531], [-1.199, 3.0, 13.531], [-6.403, 1.5, 13.531], [-11.607, 0.0, 13.531], [-1.199, 6.0, 13.531], [-6.403, 4.5, 13.531], [-11.607, 3.0, 13.531], [-11.607, 6.0, 13.531], [-18.411, 6.0, 11.718], [-18.411, 0.0, 11.718], [-2.799, 7.5, 11.718], [-8.003, 6.0, 11.718], [-18.411, 3.0, 11.718], [-2.799, 1.5, 11.718], [-8.003, 0.0, 11.718], [-13.207, 7.5, 11.718], [-2.799, 4.5, 11.718], [-8.003, 3.0, 11.718], [-13.207, 1.5, 11.718], [-13.207, 4.5, 11.718], [-15.608, 6.0, 11.294], [-15.608, 0.0, 11.294], [-20.812, 7.5, 11.294], [-5.2, 6.0, 11.294], [-15.608, 3.0, 11.294], [-20.812, 1.5, 11.294], [-5.2, 0.0, 11.294], [-10.404, 7.5, 11.294], [-20.812, 4.5, 11.294], [-5.2, 3.0, 11.294], [-10.404, 1.5, 11.294], [-10.404, 4.5, 11.294], [-17.208, 4.5, 9.483], [-17.208, 7.5, 9.483], [-1.596, 6.0, 9.483], [-6.8, 4.5, 9.483], [-17.208, 1.5, 9.483], [-1.596, 0.0, 9.483], [-6.8, 7.5, 9.483], [-12.004, 6.0, 9.483], [-1.596, 3.0, 9.483], [-6.8, 1.5, 9.483], [-12.004, 0.0, 9.483], [-12.004, 3.0, 9.483], [-14.406, 4.5, 9.04], [-14.406, 7.5, 9.04], [-19.61, 6.0, 9.04], [-3.998, 4.5, 9.04], [-14.406, 1.5, 9.04], [-19.61, 0.0, 9.04], [-3.998, 7.5, 9.04], [-9.202, 6.0, 9.04], [-19.61, 3.0, 9.04], [-3.998, 1.5, 9.04], [-9.202, 0.0, 9.04], [-9.202, 3.0, 9.04], [-16.006, 3.0, 7.381], [-16.006, 6.0, 7.381], [-0.394, 4.5, 7.381], [-5.598, 3.0, 7.381], [-16.006, 0.0, 7.381], [-0.394, 7.5, 7.381], [-5.598, 6.0, 7.381], [-10.802, 4.5, 7.381], [-0.394, 1.5, 7.381], [-5.598, 0.0, 7.381], [-10.802, 7.5, 7.381], [-10.802, 1.5, 7.381], [-13.203, 3.0, 7.0], [-13.203, 6.0, 7.0], [-18.407, 4.5, 7.0], [-2.796, 3.0, 7.0], [-13.203, 0.0, 7.0], [-18.407, 7.5, 7.0], [-2.796, 6.0, 7.0], [-8.0, 4.5, 7.0], [-18.407, 1.5, 7.0], [-2.796, 0.0, 7.0], [-8.0, 7.5, 7.0], [-8.0, 1.5, 7.0]]}, "structure_after_dft": {"cell_A": [[0.0, 9.0, 0.0], [-20.816, 0.0, 0.0], [0.0, 0.0, 29.711]], "symbols": ["Sn", "Sn", "Se", "Se", "Sn", "Sn", "Se", "Se", "Sn", "Sn", "Se", "Se", "Sn", "Sn", "Se", "Se", "Sn", "Sn", "Se", "Se", "Sn", "Sn", "Se", "Se", "Sn", "Sn", "Se", "Se", "Sn", "Sn", "Se", "Se", "Sn", "Sn", "Se", "Se", "Sn", "Sn", "Se", "Se", "Ti", "Ti", "Ti", "Ti", "Ti", "Ti", "Ti", "Ti", "Ti", "Ti", "Ti", "Ti", "Ti", "Ti", "Ti", "Ti", "Ti", "Ti", "Ti", "Ti", "Ti", "Ti", "Ti", "Ti", "Ti", "Ti", "Ti", "Ti", "Ti", "Ti", "Ti", "Ti", "Ti", "Ti", "Ti", "Ti", "Ti", "Ti", "Ti", "Ti", "Ti", "Ti", "Ti", "Ti", "Ti", "Ti", "Ti", "Ti", "Ti", "Ti", "Ti", "Ti", "Ti", "Ti", "Ti", "Ti", "Ti", "Ti", "Ti", "Ti", "Ti", "Ti", "Ti", "Ti", "Ti", "Ti", "Ti", "Ti", "Ti", "Ti", "Ti", "Ti", "Ti", "Ti", "Ti", "Ti", "Ti", "Ti", "Ti", "Ti", "Ti", "Ti", "Ti", "Ti", "Ti", "Ti", "Ti", "Ti", "Ti", "Ti", "Ti", "Ti", "Ti", "Ti", "Ti", "Ti", "Ti", "Ti", "Ti", "Ti", "Ti", "Ti", "Ti", "Ti", "Ti", "Ti", "Ti", "Ti", "Ti", "Ti", "Ti", "Ti", "Ti", "Ti", "Ti", "Ti", "Ti", "Ti", "Ti", "Ti"], "positions_A": [[-19.771, 7.394, 18.448], [-18.002, 10.33, 22.588], [-20.909, 7.591, 20.913], [-17.172, 10.236, 17.989], [-19.82, 10.385, 18.204], [-18.362, 13.675, 20.685], [-19.734, 11.34, 20.705], [-17.575, 13.59, 17.92], [-16.954, 7.479, 18.662], [-14.551, 10.394, 21.067], [-16.496, 8.555, 21.394], [-14.22, 8.998, 16.792], [-14.288, 11.774, 18.328], [-14.474, 14.054, 20.418], [-16.267, 12.468, 22.008], [-13.987, 14.847, 17.496], [-11.451, 7.884, 18.128], [-10.444, 9.941, 21.105], [-12.293, 7.829, 20.584], [-8.578, 10.658, 17.592], [-11.523, 10.827, 18.48], [-10.612, 14.532, 21.036], [-12.536, 12.936, 21.828], [-11.026, 13.692, 18.127], [-8.534, 7.635, 18.007], [-6.021, 9.968, 20.688], [-8.318, 8.15, 20.524], [-5.657, 9.487, 17.952], [-8.195, 13.546, 17.943], [-5.812, 14.238, 20.904], [-7.994, 12.729, 20.384], [-5.652, 15.154, 18.222], [-2.772, 5.988, 18.116], [-1.885, 9.64, 20.432], [-3.916, 8.255, 21.488], [-2.171, 8.91, 17.678], [-3.669, 12.066, 17.946], [-2.313, 15.036, 21.032], [-4.009, 12.149, 20.516], [-0.546, 13.187, 17.99], [-0.039, -0.309, 16.187], [0.033, 2.751, 16.01], [-5.092, 1.874, 16.01], [-10.28, 0.45, 16.134], [0.059, 5.85, 16.192], [-5.073, 4.731, 16.179], [-10.283, 3.208, 16.107], [-15.718, 1.755, 15.972], [-4.941, 7.756, 16.275], [-10.238, 6.242, 16.166], [-15.676, 4.297, 16.166], [-15.633, 7.114, 16.087], [-18.028, -0.096, 15.809], [-18.186, 2.935, 16.118], [-2.399, 1.439, 15.713], [-7.406, 0.036, 15.84], [-18.04, 6.044, 15.819], [-2.334, 4.45, 15.77], [-7.533, 3.023, 15.68], [-12.704, 1.723, 15.788], [-2.283, 7.355, 15.649], [-7.391, 6.108, 15.823], [-12.734, 4.523, 15.732], [-12.683, 7.42, 15.663], [-19.613, 7.5, 13.914], [-19.613, 1.5, 13.914], [-4.001, 0.0, 13.914], [-9.205, 7.5, 13.914], [-19.613, 4.5, 13.914], [-4.001, 3.0, 13.914], [-9.205, 1.5, 13.914], [-14.409, 0.0, 13.914], [-4.001, 6.0, 13.914], [-9.205, 4.5, 13.914], [-14.409, 3.0, 13.914], [-14.409, 6.0, 13.914], [-16.811, 7.5, 13.563], [-16.811, 1.5, 13.563], [-1.199, 0.0, 13.563], [-6.403, 7.5, 13.563], [-16.811, 4.5, 13.563], [-1.199, 3.0, 13.563], [-6.403, 1.5, 13.563], [-11.607, 0.0, 13.563], [-1.199, 6.0, 13.563], [-6.403, 4.5, 13.563], [-11.607, 3.0, 13.563], [-11.607, 6.0, 13.563], [-18.411, 6.0, 11.712], [-18.411, 0.0, 11.712], [-2.799, 7.5, 11.712], [-8.003, 6.0, 11.712], [-18.411, 3.0, 11.712], [-2.799, 1.5, 11.712], [-8.003, 0.0, 11.712], [-13.207, 7.5, 11.712], [-2.799, 4.5, 11.712], [-8.003, 3.0, 11.712], [-13.207, 1.5, 11.712], [-13.207, 4.5, 11.712], [-15.608, 6.0, 11.327], [-15.608, 0.0, 11.327], [-20.812, 7.5, 11.327], [-5.2, 6.0, 11.327], [-15.608, 3.0, 11.327], [-20.812, 1.5, 11.327], [-5.2, 0.0, 11.327], [-10.404, 7.5, 11.327], [-20.812, 4.5, 11.327], [-5.2, 3.0, 11.327], [-10.404, 1.5, 11.327], [-10.404, 4.5, 11.327], [-17.208, 4.5, 9.492], [-17.208, 7.5, 9.492], [-1.596, 6.0, 9.492], [-6.8, 4.5, 9.492], [-17.208, 1.5, 9.492], [-1.596, 0.0, 9.492], [-6.8, 7.5, 9.492], [-12.004, 6.0, 9.492], [-1.596, 3.0, 9.492], [-6.8, 1.5, 9.492], [-12.004, 0.0, 9.492], [-12.004, 3.0, 9.492], [-14.406, 4.5, 9.102], [-14.406, 7.5, 9.102], [-19.61, 6.0, 9.102], [-3.998, 4.5, 9.102], [-14.406, 1.5, 9.102], [-19.61, 0.0, 9.102], [-3.998, 7.5, 9.102], [-9.202, 6.0, 9.102], [-19.61, 3.0, 9.102], [-3.998, 1.5, 9.102], [-9.202, 0.0, 9.102], [-9.202, 3.0, 9.102], [-16.006, 3.0, 7.374], [-16.006, 6.0, 7.374], [-0.394, 4.5, 7.374], [-5.598, 3.0, 7.374], [-16.006, 0.0, 7.374], [-0.394, 7.5, 7.374], [-5.598, 6.0, 7.374], [-10.802, 4.5, 7.374], [-0.394, 1.5, 7.374], [-5.598, 0.0, 7.374], [-10.802, 7.5, 7.374], [-10.802, 1.5, 7.374], [-13.203, 3.0, 6.984], [-13.203, 6.0, 6.984], [-18.407, 4.5, 6.984], [-2.796, 3.0, 6.984], [-13.203, 0.0, 6.984], [-18.407, 7.5, 6.984], [-2.796, 6.0, 6.984], [-8.0, 4.5, 6.984], [-18.407, 1.5, 6.984], [-2.796, 0.0, 6.984], [-8.0, 7.5, 6.984], [-8.0, 1.5, 6.984]]}}], "notes_on_the_results": {"notes": ["in the first cell, the contact's top atoms have rearranged, by up to 0.66 Å over the learned potential's relaxation and DFT's, while the slab's underside was held flat, so the barriers and the step in the vacuum level include any change that this makes in the contact", "in the first cell, the atoms of the sheet's lowest plane lie from 0.66 to 1.95 Å over the contact's top plane, and the barriers are means over places that differ by up to 0.42 eV", "in the second cell, the contact's top atoms have rearranged, by up to 0.46 Å over the learned potential's relaxation and DFT's, while the slab's underside was held flat, so the barriers and the step in the vacuum level include any change that this makes in the contact", "in the second cell, the atoms of the sheet's lowest plane lie from 0.67 to 2.10 Å over the contact's top plane, and the barriers are means over places that differ by up to 0.27 eV", "a bond in the sheet has changed by over 10%, so the barriers only say where the free sheet's edges would lie"]}, "run_times": ["starting structure from the learned potential PET-MAD, 2 runs (136 to 160 atoms): 144 to 171 s each on 16 vCPUs (AMD EPYC).", "r²SCAN+rVV10 relaxation in our DFT code, 3 runs (136 to 160 atoms): 1,036 to 4,504 s each on 60 vCPUs (AMD EPYC).", "r²SCAN+rVV10 single point in our DFT code, 2 runs (136 to 160 atoms): 269 to 441 s each on 60 vCPUs (AMD EPYC).", "r²SCAN+rVV10 single points on the whole and its two parts in our DFT code, 2 runs (136 to 160 atoms): 434 to 793 s each on 60 vCPUs (AMD EPYC)."]}